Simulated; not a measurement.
{"material": "Hf on AlSb(110)", "family": "semiconductors under one contact", "design": {"semiconductor": "AlSb", "face": "(110)", "contact": "Hf"}, "name": "Hf on AlSb(110)", "semiconductor": "AlSb", "semiconductor_face": "(110)", "contact": "Hf", "contact_structure": "hcp", "contact_space_group": "P6_3/mmc", "spin": "none, so any magnetic order is left out", "terminating_element": null, "segregated_element": null, "method": "Periodic cells of alternating semiconductor and contact, each with two interfaces and its own orientation of the contact, which takes the strain. The learned potential PET-MAD chose each cell's endings and arrangement. Our DFT code then relaxed all but the semiconductor's middle in r²SCAN (PAW, 480 eV). A barrier joins r²SCAN's Fermi level to the bulk's HSE06 band edges through the electrostatic potential in that middle, with spin–orbit coupling in the valence edge. It and the interface energy are means of the cell's two interfaces. The interface energy is against the bulk semiconductor and the strained contact, whose strain energy is the learned potential's, at the chemical potentials given, which are in the middle of any range that is left free, and against the pure element for any added atoms. That with no reservoir has each cell at the potentials that favour it least, of those that the two crystals allow. A relaxation has settled once its forces are under 0.12 eV/Å and the next step promises under 0.03 eV, or once they are under 0.35 eV/Å and two steps have gained under 0.03 eV.", "check_against_measurements": {"summary": "The calculated electron barriers were compared with 84 published values, for cleanly laid metals and a few silicides on 16 semiconductors, and their difference between two semiconductors under one contact was 0.42 eV off (root mean square), or 0.38 eV without two partly finished cases. Diamond, SiC, GaN and ZnO were then set aside, as their barriers had been 0.6 to 1.2 eV off in separate checks of changing the contact, and on the other eleven it was 0.30 eV off, against 0.58 eV for predicting none, with barriers that were 0.16 eV too low on average, and nearly 0.4 eV on ZnS, ZnTe and CdTe. The difference between two contacts on one III–V crystal was worse than predicting none, and so was that between two nitrides or other such compounds on Si or Ge. On Ge, counting a later comparison, six of the seven contacts that were calculated under 0.35 eV measure 0.49 to 0.60. The ordered alloys, InAs, GaSb, AlSb, AlP, BP, BAs, BeTe, CdSe, the polar faces of CdS, compound contacts on any of these but Si and Ge, hole barriers, interface energies and the effect of changing the face are unchecked.", "properties": {"electron barrier": {"bar": "missed, with an error in a change of 0.42 eV, against a bar of 0.40 and 1.50 for predicting no change, once two partly finished cases are counted", "least_change_taken_as_resolved": "0.45 eV"}}, "failed": {"a barrier's change between two contacts on one III–V crystal": "an error in a change of 0.22 eV, against a bar of 0.40 and 0.17 for predicting no change", "a barrier's change between two nitrides or other such compounds on Si or Ge": "an error in a change of 0.36 eV, against a bar of 0.40 and 0.26 for predicting no change"}}, "notes": ["every interface is clean and at 0 K; the search lets the outer 3 to 4 Å of each crystal mix, which for a reactive metal can take up most or all of the contact, as that may be only 11 Å thick", "the search is short and can miss the lowest arrangement, and the barriers have no image lowering or band bending", "the k-mesh is shifted to leave out the zone's centre, so states at a band's very edge aren't sampled; a negative barrier means that the Fermi level lies in the band, and its size is rough", "VASP supplied the band edges' small steps from the k-mesh to the true extrema, and the spin–orbit shift"], "caution": "Some of these results are doubtful; see the notes after them.", "electron_barrier_eV": 0.66, "hole_barrier_eV": 0.91, "hse06_band_gap_eV": 1.57, "interface_energy_J_per_m2": 0.35, "interface_energy_with_no_reservoir_J_per_m2": 0.4, "values_are": "means over the cells", "cells_without_a_result": 0, "barrier_standard_error_eV": 0.07, "barrier_standard_error_is": "from the 0.14 eV by which such a contact's cells usually scatter", "chemical_potentials_against_the_elements_eV": {"Al": -0.27, "Sb": -0.27, "Hf": 0.0}, "cells": [{"contact_face": "(10-11)", "contact_strains_percent": [1.1, -3.3], "area_angstrom2": 108.0, "formula": "Al44Hf63Sb49", "electron_barrier_eV": 0.64, "hole_barrier_eV": 0.93, "interface_energy_J_per_m2": 0.29, "rough_electron_barriers_at_the_semiconductors_upper_and_lower_faces_from_the_field_in_its_middle_eV": [0.7, 0.59], "depth_of_the_deepest_atom_whose_bonding_differs_from_the_bulks_angstrom": 4.2, "k_mesh": [4, 2, 1], "largest_force_eV_per_angstrom": 0.077, "relaxation_settled": true, "thickest_mixed_layer_angstrom": 2.2, "contact_atoms": 63, "contact_atoms_over_3.6_angstrom_from_the_semiconductors": 27, "structure_from_the_learned_potential": {"lattice_angstrom": [[4.37, 6.18, 0.0], [-13.11, 6.18, 0.0], [-1.569, -1.473, 36.996]], "species": ["Hf", "Hf", "Hf", "Hf", "Hf", "Hf", "Hf", "Hf", "Hf", "Hf", "Hf", "Hf", "Hf", "Sb", "Hf", "Sb", "Hf", "Hf", "Hf", "Hf", "Sb", "Hf", "Hf", "Hf", "Hf", "Sb", "Al", "Sb", "Sb", "Sb", "Al", "Al", "Sb", "Sb", "Al", "Sb", "Sb", "Al", "Sb", "Al", "Al", "Al", "Sb", "Al", "Al", "Al", "Al", "Sb", "Sb", "Sb", "Sb", "Al", "Al", "Al", "Al", "Sb", "Sb", "Sb", "Sb", "Al", "Al", "Al", "Al", "Sb", "Sb", "Sb", "Sb", "Al", "Al", "Al", "Al", "Sb", "Sb", "Sb", "Sb", "Al", "Al", "Al", "Al", "Sb", "Sb", "Sb", "Sb", "Al", "Al", "Al", "Al", "Sb", "Sb", "Sb", "Sb", "Al", "Al", "Sb", "Al", "Sb", "Al", "Sb", "Sb", "Sb", "Sb", "Sb", "Al", "Sb", "Al", "Al", "Hf", "Al", "Hf", "Sb", "Sb", "Al", "Hf", "Al", "Al", "Hf", "Hf", "Sb", "Al", "Sb", "Hf", "Hf", "Hf", "Hf", "Hf", "Hf", "Hf", "Hf", "Hf", "Hf", "Hf", "Hf", "Hf", "Hf", "Hf", "Hf", "Hf", "Hf", "Hf", "Hf", "Hf", "Hf", "Hf", "Hf", "Hf", "Hf", "Hf", "Hf", "Hf", "Hf", "Hf", "Hf", "Hf", "Hf", "Hf", "Hf"], "cartesian_positions_angstrom": [[-0.514, 5.081, -15.451], [-7.22, 8.195, -15.461], [-7.833, 11.196, -15.36], [-6.455, 5.161, -15.403], [0.109, 2.076, -15.34], [-1.295, 8.282, -15.235], [-10.117, 7.266, -15.045], [-4.211, 7.459, -15.0], [2.365, 4.25, -14.883], [-3.44, 4.294, -14.813], [-4.963, 10.504, -14.85], [1.582, 7.462, -14.477], [3.976, 6.295, -13.03], [-0.92, 6.337, -12.969], [-1.064, 3.407, -12.798], [-5.243, 5.631, -12.801], [-8.121, 6.566, -12.855], [-8.694, 9.545, -12.792], [-5.905, 8.445, -12.787], [-7.525, 3.608, -12.679], [-11.392, 8.192, -12.587], [-4.603, 2.902, -12.204], [1.527, 4.897, -12.093], [-10.635, 5.112, -12.09], [-3.123, 7.104, -11.432], [-2.34, 1.357, -11.301], [-7.603, 8.425, -10.38], [-8.611, 11.231, -10.193], [-4.891, 8.985, -10.196], [-8.178, 5.494, -10.139], [-10.457, 9.192, -10.004], [-6.36, 3.29, -9.946], [-3.981, 4.777, -9.725], [0.215, 4.464, -9.669], [-1.994, 3.131, -9.363], [-10.871, 7.748, -7.739], [-2.165, 7.816, -7.739], [-13.048, 6.164, -7.682], [-6.676, 7.805, -7.667], [-0.051, 6.169, -7.626], [-4.425, 6.298, -7.567], [-8.737, 6.193, -7.571], [-2.173, 1.378, -7.464], [-6.555, 9.27, -5.463], [-6.555, 3.09, -5.463], [-10.925, 9.27, -5.463], [-2.185, 3.09, -5.463], [-8.74, 4.635, -5.463], [-4.37, 4.635, -5.463], [-8.74, 10.816, -5.463], [0.0, 4.635, -5.463], [-8.74, 6.18, -3.278], [-4.37, 6.18, -3.278], [0.0, 0.0, -3.278], [0.0, 6.18, -3.278], [-6.555, 7.725, -3.278], [-2.185, 7.725, -3.278], [-10.925, 7.725, -3.278], [-2.185, 1.545, -3.278], [-6.555, 9.27, -1.092], [-6.555, 3.09, -1.092], [-10.925, 9.27, -1.092], [-2.185, 3.09, -1.092], [-8.74, 4.635, -1.092], [-4.37, 4.635, -1.092], [-8.74, 10.816, -1.092], [0.0, 4.635, -1.092], [-8.74, 6.18, 1.092], [-4.37, 6.18, 1.092], [0.0, 0.0, 1.092], [0.0, 6.18, 1.092], [-6.555, 7.725, 1.092], [-2.185, 7.725, 1.092], [-10.925, 7.725, 1.092], [-2.185, 1.545, 1.092], [-6.555, 9.27, 3.278], [-6.555, 3.09, 3.278], [2.185, 3.09, 3.278], [-2.185, 3.09, 3.278], [-8.74, 4.635, 3.278], [-4.37, 4.635, 3.278], [-8.74, 10.816, 3.278], [0.0, 4.635, 3.278], [-8.74, 6.18, 5.463], [-4.37, 6.18, 5.463], [0.0, 0.0, 5.463], [0.0, 6.18, 5.463], [-6.555, 7.725, 5.463], [-2.185, 7.725, 5.463], [-10.925, 7.725, 5.463], [-2.185, 1.545, 5.463], [-6.492, 9.368, 7.487], [2.059, 3.146, 7.569], [-8.76, 10.728, 7.582], [-2.147, 3.194, 7.587], [-8.69, 4.677, 7.657], [-2.213, 9.232, 7.675], [-0.018, 4.791, 7.755], [-4.419, 4.676, 7.821], [-6.605, 7.868, 9.628], [-11.014, 7.754, 9.732], [-1.739, 1.57, 9.733], [-8.79, 6.345, 9.747], [-2.601, 7.643, 9.808], [-8.492, 11.89, 9.924], [0.43, 6.175, 10.1], [-4.398, 2.969, 10.207], [-4.972, 5.875, 10.409], [2.636, 5.227, 11.977], [-8.76, 4.853, 11.988], [-3.025, 4.821, 12.048], [-3.938, 8.237, 12.103], [0.399, 1.292, 12.165], [-9.788, 8.304, 12.163], [-2.623, 1.81, 12.288], [-6.969, 7.214, 12.305], [-1.063, 7.168, 12.314], [-7.648, 10.423, 12.363], [-6.008, 4.177, 12.37], [-0.041, 4.226, 12.443], [-4.643, 6.331, 14.125], [-10.426, 6.322, 14.165], [-5.456, 9.366, 14.24], [-4.038, 3.16, 14.305], [1.856, 3.168, 14.419], [1.125, 6.238, 14.438], [-1.08, 2.271, 14.755], [-9.063, 11.596, 14.747], [-7.491, 5.339, 14.717], [-8.341, 8.508, 14.73], [-2.494, 8.432, 14.76], [-1.777, 5.308, 14.79], [0.277, 4.339, 16.877], [-0.445, 7.423, 16.827], [-5.495, 4.351, 16.79], [-6.222, 7.474, 16.698], [-6.96, 10.543, 16.735], [-12.07, 7.434, 16.767], [-2.634, 3.462, 17.185], [-3.349, 6.547, 17.147], [-4.061, 9.663, 17.11], [-9.161, 6.59, 17.092], [-9.915, 9.682, 17.186], [2.457, 6.572, 17.225], [-1.302, 5.582, 19.335], [-2.033, 8.647, 19.249], [-7.114, 5.556, 19.167], [-7.832, 8.624, 19.186], [-8.604, 11.69, 19.189], [-0.567, 2.42, 19.234], [-4.208, 4.707, 19.661], [-4.925, 7.754, 19.582], [-5.68, 10.858, 19.529], [-10.787, 7.775, 19.572], [1.558, 4.685, 19.744], [0.833, 7.776, 19.664]]}, "structure_relaxed_in_r2scan": {"lattice_angstrom": [[4.37, 6.18, 0.0], [-13.11, 6.18, 0.0], [-1.617, -1.775, 36.962]], "species": ["Hf", "Hf", "Hf", "Hf", "Hf", "Hf", "Hf", "Hf", "Hf", "Hf", "Hf", "Hf", "Hf", "Sb", "Hf", "Sb", "Hf", "Hf", "Hf", "Hf", "Sb", "Hf", "Hf", "Hf", "Hf", "Sb", "Al", "Sb", "Sb", "Sb", "Al", "Al", "Sb", "Sb", "Al", "Sb", "Sb", "Al", "Sb", "Al", "Al", "Al", "Sb", "Al", "Al", "Al", "Al", "Sb", "Sb", "Sb", "Sb", "Al", "Al", "Al", "Al", "Sb", "Sb", "Sb", "Sb", "Al", "Al", "Al", "Al", "Sb", "Sb", "Sb", "Sb", "Al", "Al", "Al", "Al", "Sb", "Sb", "Sb", "Sb", "Al", "Al", "Al", "Al", "Sb", "Sb", "Sb", "Sb", "Al", "Al", "Al", "Al", "Sb", "Sb", "Sb", "Sb", "Al", "Al", "Sb", "Al", "Sb", "Al", "Sb", "Sb", "Sb", "Sb", "Sb", "Al", "Sb", "Al", "Al", "Hf", "Al", "Hf", "Sb", "Sb", "Al", "Hf", "Al", "Al", "Hf", "Hf", "Sb", "Al", "Sb", "Hf", "Hf", "Hf", "Hf", "Hf", "Hf", "Hf", "Hf", "Hf", "Hf", "Hf", "Hf", "Hf", "Hf", "Hf", "Hf", "Hf", "Hf", "Hf", "Hf", "Hf", "Hf", "Hf", "Hf", "Hf", "Hf", "Hf", "Hf", "Hf", "Hf", "Hf", "Hf", "Hf", "Hf", "Hf", "Hf"], "cartesian_positions_angstrom": [[-0.451, 5.132, -15.442], [-7.158, 8.248, -15.498], [-7.798, 11.219, -15.32], [-6.475, 5.235, -15.392], [0.159, 2.161, -15.305], [-1.242, 8.401, -15.284], [-10.037, 7.273, -15.077], [-4.193, 7.48, -15.011], [2.42, 4.26, -14.946], [-3.399, 4.424, -14.802], [-4.973, 10.488, -14.855], [1.591, 7.556, -14.523], [3.935, 6.335, -13.002], [-1.102, 6.408, -13.031], [-1.094, 3.459, -12.724], [-5.327, 5.637, -12.777], [-8.221, 6.629, -12.702], [-8.689, 9.62, -12.722], [-5.921, 8.428, -12.786], [-7.568, 3.609, -12.611], [-11.311, 8.16, -12.605], [-4.613, 2.952, -12.271], [1.445, 4.915, -12.242], [-10.649, 5.08, -12.064], [-3.26, 6.974, -11.373], [-2.436, 1.34, -11.346], [-7.575, 8.374, -10.373], [-8.53, 11.222, -10.144], [-4.925, 8.961, -10.191], [-8.155, 5.492, -10.107], [-10.477, 9.212, -10.058], [-6.392, 3.251, -9.975], [-4.062, 4.718, -9.656], [0.186, 4.447, -9.743], [-2.026, 3.113, -9.425], [-10.866, 7.777, -7.751], [-2.162, 7.797, -7.744], [-13.043, 6.173, -7.678], [-6.7, 7.809, -7.655], [-0.044, 6.133, -7.671], [-4.437, 6.323, -7.562], [-8.75, 6.19, -7.568], [-2.176, 1.388, -7.48], [-6.555, 9.27, -5.463], [-6.555, 3.09, -5.463], [-10.925, 9.27, -5.463], [-2.185, 3.09, -5.463], [-8.74, 4.635, -5.463], [-4.37, 4.635, -5.463], [-8.74, 10.816, -5.463], [0.0, 4.635, -5.463], [-8.74, 6.18, -3.278], [-4.37, 6.18, -3.278], [0.0, 0.0, -3.278], [0.0, 6.18, -3.278], [-6.555, 7.725, -3.278], [-2.185, 7.725, -3.278], [-10.925, 7.725, -3.278], [-2.185, 1.545, -3.278], [-6.555, 9.27, -1.092], [-6.555, 3.09, -1.092], [-10.925, 9.27, -1.092], [-2.185, 3.09, -1.092], [-8.74, 4.635, -1.092], [-4.37, 4.635, -1.092], [-8.74, 10.816, -1.092], [0.0, 4.635, -1.092], [-8.74, 6.18, 1.092], [-4.37, 6.18, 1.092], [0.0, 0.0, 1.092], [0.0, 6.18, 1.092], [-6.555, 7.725, 1.092], [-2.185, 7.725, 1.092], [-10.925, 7.725, 1.092], [-2.185, 1.545, 1.092], [-6.555, 9.27, 3.278], [-6.555, 3.09, 3.278], [2.185, 3.09, 3.278], [-2.185, 3.09, 3.278], [-8.74, 4.635, 3.278], [-4.37, 4.635, 3.278], [-8.74, 10.816, 3.278], [0.0, 4.635, 3.278], [-8.74, 6.18, 5.463], [-4.37, 6.18, 5.463], [0.0, 0.0, 5.463], [0.0, 6.18, 5.463], [-6.555, 7.725, 5.463], [-2.185, 7.725, 5.463], [-10.925, 7.725, 5.463], [-2.185, 1.545, 5.463], [-6.511, 9.315, 7.566], [2.118, 3.154, 7.577], [-8.741, 10.751, 7.555], [-2.119, 3.313, 7.503], [-8.708, 4.646, 7.666], [-2.236, 9.164, 7.734], [0.057, 4.843, 7.73], [-4.448, 4.64, 7.811], [-6.573, 7.684, 9.631], [-10.994, 7.835, 9.797], [-1.579, 2.014, 9.75], [-8.852, 6.27, 9.803], [-2.528, 7.444, 9.776], [-9.462, 11.896, 9.815], [0.901, 5.934, 10.156], [-4.332, 2.761, 10.193], [-5.011, 5.624, 10.445], [2.752, 4.474, 12.051], [-8.729, 4.553, 11.994], [-3.062, 4.601, 12.076], [-3.94, 7.922, 12.095], [0.395, 1.026, 12.067], [-9.791, 7.801, 12.22], [-2.563, 1.346, 12.223], [-6.969, 6.893, 12.267], [-1.04, 6.893, 12.21], [-7.587, 10.224, 12.374], [-5.988, 3.904, 12.348], [-0.045, 3.983, 12.44], [-4.64, 6.058, 14.144], [-10.427, 5.994, 14.23], [-5.446, 9.114, 14.297], [-4.021, 2.8, 14.203], [1.822, 2.831, 14.442], [1.142, 5.952, 14.466], [-1.091, 1.993, 14.717], [-9.044, 11.348, 14.822], [-7.48, 5.077, 14.713], [-8.387, 8.296, 14.68], [-2.479, 8.173, 14.734], [-1.746, 5.041, 14.794], [0.276, 4.087, 16.887], [-0.446, 7.166, 16.81], [-5.483, 4.099, 16.743], [-6.24, 7.206, 16.646], [-6.981, 10.257, 16.762], [-12.089, 7.178, 16.789], [-2.631, 3.209, 17.147], [-3.345, 6.315, 17.125], [-4.054, 9.4, 17.1], [-9.143, 6.35, 17.079], [-9.936, 9.419, 17.184], [2.448, 6.329, 17.215], [-1.306, 5.318, 19.274], [-2.048, 8.413, 19.234], [-7.114, 5.293, 19.125], [-7.837, 8.384, 19.193], [-8.639, 11.438, 19.155], [-0.597, 2.187, 19.201], [-4.195, 4.443, 19.585], [-4.935, 7.52, 19.525], [-5.691, 10.628, 19.462], [-10.801, 7.523, 19.533], [1.549, 4.46, 19.781], [0.82, 7.508, 19.656]]}}, {"contact_face": "(0001)", "contact_strains_percent": [5.2, -3.4], "area_angstrom2": 108.0, "formula": "Al52Hf87Sb53", "electron_barrier_eV": 0.63, "hole_barrier_eV": 0.94, "interface_energy_J_per_m2": 0.38, "rough_electron_barriers_at_the_semiconductors_upper_and_lower_faces_from_the_field_in_its_middle_eV": [0.55, 0.71], "k_mesh": [4, 2, 1], "largest_force_eV_per_angstrom": 0.063, "relaxation_settled": true, "thickest_mixed_layer_angstrom": 0.4, "contact_atoms": 87, "contact_atoms_over_3.6_angstrom_from_the_semiconductors": 60, "structure_from_the_learned_potential": {"lattice_angstrom": [[0.0, 6.18, 0.0], [-17.48, 0.0, 0.0], [-8.646, -2.94, 46.305]], "species": ["Hf", "Hf", "Hf", "Hf", "Hf", "Hf", "Hf", "Hf", "Hf", "Hf", "Hf", "Hf", "Hf", "Hf", "Hf", "Hf", "Hf", "Hf", "Hf", "Hf", "Hf", "Hf", "Hf", "Hf", "Al", "Al", "Al", "Sb", "Sb", "Al", "Sb", "Sb", "Sb", "Hf", "Sb", "Sb", "Sb", "Al", "Al", "Sb", "Al", "Al", "Sb", "Al", "Al", "Al", "Sb", "Al", "Sb", "Sb", "Al", "Sb", "Sb", "Sb", "Sb", "Al", "Al", "Al", "Al", "Al", "Al", "Al", "Sb", "Sb", "Sb", "Sb", "Al", "Al", "Al", "Al", "Sb", "Sb", "Sb", "Sb", "Al", "Al", "Al", "Al", "Sb", "Sb", "Sb", "Sb", "Al", "Al", "Al", "Al", "Sb", "Sb", "Sb", "Sb", "Al", "Al", "Al", "Al", "Sb", "Sb", "Sb", "Sb", "Al", "Al", "Al", "Al", "Sb", "Sb", "Sb", "Sb", "Sb", "Al", "Sb", "Al", "Sb", "Sb", "Al", "Al", "Al", "Al", "Al", "Sb", "Sb", "Sb", "Sb", "Al", "Sb", "Sb", "Hf", "Hf", "Sb", "Sb", "Al", "Al", "Al", "Al", "Hf", "Hf", "Hf", "Hf", "Hf", "Hf", "Hf", "Hf", "Hf", "Hf", "Hf", "Hf", "Hf", "Hf", "Hf", "Hf", "Hf", "Hf", "Hf", "Hf", "Hf", "Hf", "Hf", "Hf", "Hf", "Hf", "Hf", "Hf", "Hf", "Hf", "Hf", "Hf", "Hf", "Hf", "Hf", "Hf", "Hf", "Hf", "Hf", "Hf", "Hf", "Hf", "Hf", "Hf", "Hf", "Hf", "Hf", "Hf", "Hf", "Hf", "Hf", "Hf", "Hf", "Hf", "Hf", "Hf", "Hf", "Hf", "Hf", "Hf"], "cartesian_positions_angstrom": [[-16.532, 2.769, -19.347], [-7.75, 1.367, -19.271], [-4.815, 2.912, -19.269], [-13.538, 1.204, -19.251], [-10.661, 2.863, -19.245], [-16.406, 5.817, -19.215], [-1.947, 1.306, -19.2], [-13.456, 4.385, -19.201], [-1.89, 4.421, -19.184], [-4.733, 5.914, -19.162], [-10.57, 5.937, -19.174], [-7.632, 4.496, -19.118], [-14.714, 2.755, -17.014], [-5.835, 1.366, -16.913], [-17.458, 1.177, -16.839], [-8.834, 2.94, -16.81], [-11.736, 1.347, -16.782], [-3.113, 2.865, -16.748], [-0.047, 4.117, -16.743], [-8.753, 6.164, -16.663], [-11.56, 4.42, -16.68], [-14.787, 5.842, -16.614], [-2.887, 6.034, -16.527], [-6.003, 4.409, -16.398], [-7.26, 1.976, -14.668], [-1.508, 2.04, -14.632], [-16.052, 2.193, -14.601], [-13.16, 2.987, -14.583], [-12.843, 5.922, -14.498], [-10.226, 2.154, -14.471], [0.003, 5.666, -14.443], [-8.597, 4.523, -14.282], [-4.054, 4.57, -14.229], [-4.404, 1.567, -14.228], [-6.553, 1.439, -12.062], [-2.244, 1.623, -12.007], [-15.429, 1.672, -11.988], [-8.702, 5.988, -11.975], [-4.309, 6.002, -11.935], [-10.735, 1.535, -11.918], [-13.105, 0.287, -11.918], [-0.058, 0.087, -11.838], [-13.084, 4.662, -9.925], [-6.566, 3.002, -9.845], [-15.296, 3.176, -9.821], [-10.876, 3.131, -9.799], [-0.036, 4.625, -9.777], [-2.209, 3.107, -9.788], [-4.41, 4.57, -9.752], [-8.677, 4.586, -9.75], [-13.109, 6.155, -7.673], [-15.272, 1.563, -7.679], [-10.94, 1.544, -7.657], [-2.188, 1.53, -7.648], [-6.548, 1.526, -7.641], [-17.466, 0.028, -7.617], [-8.744, 6.199, -7.612], [-4.375, 6.184, -7.609], [-10.925, 3.09, -5.463], [-6.555, 3.09, -5.463], [-2.185, 3.09, -5.463], [-15.295, 3.09, -5.463], [-13.11, 4.635, -5.463], [-8.74, 4.635, -5.463], [-4.37, 4.635, -5.463], [0.0, 4.635, -5.463], [-8.74, 0.0, -3.278], [-4.37, 0.0, -3.278], [0.0, 0.0, -3.278], [-13.11, 0.0, -3.278], [-10.925, 1.545, -3.278], [-6.555, 1.545, -3.278], [-2.185, 1.545, -3.278], [-15.295, 1.545, -3.278], [-6.555, 3.09, -1.092], [-2.185, 3.09, -1.092], [-15.295, 3.09, -1.092], [-10.925, 3.09, -1.092], [-8.74, 4.635, -1.092], [-4.37, 4.635, -1.092], [0.0, 4.635, -1.092], [-13.11, 4.635, -1.092], [-4.37, 0.0, 1.092], [0.0, 0.0, 1.092], [-13.11, 0.0, 1.092], [-8.74, 0.0, 1.092], [-6.555, 1.545, 1.092], [-2.185, 1.545, 1.092], [-15.295, 1.545, 1.092], [-10.925, 1.545, 1.092], [-2.185, 3.09, 3.278], [-15.295, 3.09, 3.278], [-10.925, 3.09, 3.278], [-6.555, 3.09, 3.278], [-4.37, 4.635, 3.278], [0.0, 4.635, 3.278], [-13.11, 4.635, 3.278], [-8.74, 4.635, 3.278], [0.0, 0.0, 5.463], [-13.11, 0.0, 5.463], [-8.74, 0.0, 5.463], [-4.37, 0.0, 5.463], [-2.185, 1.545, 5.463], [-15.295, 1.545, 5.463], [-10.925, 1.545, 5.463], [-6.555, 1.545, 5.463], [-4.328, 4.572, 7.592], [-10.945, 3.145, 7.589], [-13.163, 4.587, 7.602], [-6.553, 3.133, 7.599], [-8.746, 4.636, 7.653], [-0.004, 4.595, 7.657], [-15.34, 3.033, 7.668], [-2.149, 3.027, 7.674], [-8.754, 0.149, 9.694], [-13.025, 6.08, 9.746], [-4.441, 6.043, 9.749], [-6.522, 1.646, 9.798], [-10.95, 1.688, 9.804], [-2.173, 1.457, 9.885], [-15.306, 1.475, 9.884], [-17.478, 6.026, 9.894], [-4.738, 4.63, 12.025], [-12.746, 4.675, 12.041], [-13.123, 1.678, 12.042], [-4.341, 1.631, 12.063], [-0.074, 4.563, 12.142], [-8.815, 5.798, 12.285], [-7.255, 2.142, 12.409], [-10.208, 2.17, 12.432], [-16.026, 1.996, 12.493], [-1.453, 1.962, 12.51], [-14.696, 4.532, 14.206], [-2.76, 4.531, 14.193], [-5.838, 6.145, 14.332], [-11.554, 6.165, 14.321], [-17.434, 0.082, 14.501], [-11.782, 3.001, 14.542], [-5.71, 2.963, 14.553], [-8.7, 4.246, 14.545], [-17.451, 3.081, 14.656], [-8.695, 1.316, 14.678], [-3.015, 1.465, 14.735], [-14.508, 1.489, 14.725], [-4.597, 4.555, 16.865], [-16.277, 4.63, 16.948], [-10.521, 4.565, 16.954], [-1.757, 6.037, 16.968], [-13.383, 6.045, 16.964], [-7.573, 5.946, 16.977], [-10.613, 1.46, 16.995], [-1.822, 3.023, 17.033], [-7.611, 2.915, 17.056], [-13.465, 3.052, 17.068], [-16.417, 1.496, 17.086], [-4.792, 1.407, 17.108], [-5.821, 6.046, 19.522], [-5.797, 2.988, 19.544], [-8.722, 1.395, 19.519], [-11.641, 6.081, 19.515], [-8.735, 4.498, 19.539], [-11.619, 2.999, 19.538], [-14.537, 1.456, 19.551], [-17.472, 6.103, 19.541], [-14.554, 4.563, 19.519], [-17.457, 3.034, 19.548], [-2.87, 1.441, 19.538], [-2.909, 4.541, 19.504], [-7.618, 6.051, 22.032], [-7.625, 2.959, 22.036], [-10.536, 1.444, 22.033], [-13.447, 6.096, 22.045], [-10.541, 4.534, 22.044], [-13.45, 3.004, 22.054], [-16.356, 1.471, 22.061], [-1.79, 6.085, 22.042], [-16.356, 4.562, 22.044], [-1.79, 2.997, 22.046], [-4.705, 1.428, 22.044], [-4.706, 4.522, 22.031], [-5.785, 6.058, 24.54], [-5.81, 2.959, 24.55], [-8.736, 1.417, 24.532], [-11.615, 6.089, 24.555], [-8.738, 4.481, 24.541], [-11.646, 2.993, 24.575], [-14.554, 1.479, 24.59], [-17.448, 6.128, 24.559], [-14.532, 4.551, 24.551], [-17.46, 3.019, 24.563], [-2.889, 1.456, 24.546], [-2.881, 4.534, 24.545]]}, "structure_relaxed_in_r2scan": {"lattice_angstrom": [[0.0, 6.18, 0.0], [-17.48, 0.0, 0.0], [-8.636, -2.934, 46.335]], "species": ["Hf", "Hf", "Hf", "Hf", "Hf", "Hf", "Hf", "Hf", "Hf", "Hf", "Hf", "Hf", "Hf", "Hf", "Hf", "Hf", "Hf", "Hf", "Hf", "Hf", "Hf", "Hf", "Hf", "Hf", "Al", "Al", "Al", "Sb", "Sb", "Al", "Sb", "Sb", "Sb", "Hf", "Sb", "Sb", "Sb", "Al", "Al", "Sb", "Al", "Al", "Sb", "Al", "Al", "Al", "Sb", "Al", "Sb", "Sb", "Al", "Sb", "Sb", "Sb", "Sb", "Al", "Al", "Al", "Al", "Al", "Al", "Al", "Sb", "Sb", "Sb", "Sb", "Al", "Al", "Al", "Al", "Sb", "Sb", "Sb", "Sb", "Al", "Al", "Al", "Al", "Sb", "Sb", "Sb", "Sb", "Al", "Al", "Al", "Al", "Sb", "Sb", "Sb", "Sb", "Al", "Al", "Al", "Al", "Sb", "Sb", "Sb", "Sb", "Al", "Al", "Al", "Al", "Sb", "Sb", "Sb", "Sb", "Sb", "Al", "Sb", "Al", "Sb", "Sb", "Al", "Al", "Al", "Al", "Al", "Sb", "Sb", "Sb", "Sb", "Al", "Sb", "Sb", "Hf", "Hf", "Sb", "Sb", "Al", "Al", "Al", "Al", "Hf", "Hf", "Hf", "Hf", "Hf", "Hf", "Hf", "Hf", "Hf", "Hf", "Hf", "Hf", "Hf", "Hf", "Hf", "Hf", "Hf", "Hf", "Hf", "Hf", "Hf", "Hf", "Hf", "Hf", "Hf", "Hf", "Hf", "Hf", "Hf", "Hf", "Hf", "Hf", "Hf", "Hf", "Hf", "Hf", "Hf", "Hf", "Hf", "Hf", "Hf", "Hf", "Hf", "Hf", "Hf", "Hf", "Hf", "Hf", "Hf", "Hf", "Hf", "Hf", "Hf", "Hf", "Hf", "Hf", "Hf", "Hf", "Hf", "Hf"], "cartesian_positions_angstrom": [[-16.634, 2.751, -19.404], [-7.824, 1.378, -19.264], [-4.838, 2.964, -19.264], [-13.549, 1.14, -19.241], [-10.7, 2.854, -19.283], [-16.288, 5.774, -19.144], [-2.025, 1.327, -19.19], [-13.425, 4.395, -19.188], [-1.871, 4.476, -19.154], [-4.723, 5.919, -19.143], [-10.533, 5.895, -19.158], [-7.58, 4.526, -19.058], [-14.802, 2.734, -17.118], [-5.868, 1.436, -16.974], [-17.477, 1.171, -16.881], [-8.878, 2.951, -16.848], [-11.729, 1.334, -16.846], [-3.133, 2.874, -16.787], [-0.017, 4.096, -16.782], [-8.748, 6.168, -16.638], [-11.592, 4.398, -16.732], [-14.792, 5.802, -16.494], [-2.895, 6.032, -16.57], [-6.002, 4.48, -16.361], [-7.276, 1.947, -14.668], [-1.514, 2.077, -14.643], [-16.089, 2.338, -14.655], [-13.246, 2.822, -14.646], [-12.774, 5.812, -14.427], [-10.184, 2.151, -14.498], [-0.048, 5.645, -14.456], [-8.456, 4.532, -14.252], [-4.042, 4.542, -14.218], [-4.413, 1.53, -14.307], [-6.545, 1.409, -12.065], [-2.24, 1.62, -12.012], [-15.454, 1.677, -12.012], [-8.697, 5.981, -11.984], [-4.302, 5.997, -11.952], [-10.716, 1.552, -11.923], [-13.1, 0.327, -11.904], [-0.076, 0.075, -11.866], [-13.093, 4.68, -9.912], [-6.561, 3.006, -9.87], [-15.303, 3.166, -9.836], [-10.873, 3.144, -9.811], [-0.037, 4.628, -9.782], [-2.213, 3.104, -9.798], [-4.406, 4.583, -9.748], [-8.679, 4.595, -9.741], [-13.109, 6.168, -7.672], [-15.279, 1.567, -7.67], [-10.938, 1.552, -7.653], [-2.192, 1.535, -7.639], [-6.547, 1.539, -7.639], [-17.472, 0.026, -7.634], [-8.735, 6.203, -7.624], [-4.379, 6.187, -7.616], [-10.925, 3.09, -5.463], [-6.555, 3.09, -5.463], [-2.185, 3.09, -5.463], [-15.295, 3.09, -5.463], [-13.11, 4.635, -5.463], [-8.74, 4.635, -5.463], [-4.37, 4.635, -5.463], [0.0, 4.635, -5.463], [-8.74, 0.0, -3.278], [-4.37, 0.0, -3.278], [0.0, 0.0, -3.278], [-13.11, 0.0, -3.278], [-10.925, 1.545, -3.278], [-6.555, 1.545, -3.278], [-2.185, 1.545, -3.278], [-15.295, 1.545, -3.278], [-6.555, 3.09, -1.092], [-2.185, 3.09, -1.092], [-15.295, 3.09, -1.092], [-10.925, 3.09, -1.092], [-8.74, 4.635, -1.092], [-4.37, 4.635, -1.092], [0.0, 4.635, -1.092], [-13.11, 4.635, -1.092], [-4.37, 0.0, 1.092], [0.0, 0.0, 1.092], [-13.11, 0.0, 1.092], [-8.74, 0.0, 1.092], [-6.555, 1.545, 1.092], [-2.185, 1.545, 1.092], [-15.295, 1.545, 1.092], [-10.925, 1.545, 1.092], [-2.185, 3.09, 3.278], [-15.295, 3.09, 3.278], [-10.925, 3.09, 3.278], [-6.555, 3.09, 3.278], [-4.37, 4.635, 3.278], [0.0, 4.635, 3.278], [-13.11, 4.635, 3.278], [-8.74, 4.635, 3.278], [0.0, 0.0, 5.463], [-13.11, 0.0, 5.463], [-8.74, 0.0, 5.463], [-4.37, 0.0, 5.463], [-2.185, 1.545, 5.463], [-15.295, 1.545, 5.463], [-10.925, 1.545, 5.463], [-6.555, 1.545, 5.463], [-4.337, 4.592, 7.592], [-10.949, 3.135, 7.609], [-13.16, 4.593, 7.594], [-6.544, 3.127, 7.619], [-8.746, 4.627, 7.634], [-0.011, 4.584, 7.634], [-15.336, 3.032, 7.691], [-2.166, 3.023, 7.701], [-8.762, 0.124, 9.691], [-13.043, 6.055, 9.768], [-4.466, 6.042, 9.776], [-6.557, 1.632, 9.812], [-10.944, 1.654, 9.803], [-2.188, 1.432, 9.896], [-15.325, 1.433, 9.874], [-17.508, 6.007, 9.879], [-4.773, 4.609, 12.022], [-12.713, 4.606, 12.028], [-13.114, 1.576, 12.108], [-4.326, 1.618, 12.14], [-0.128, 4.622, 12.148], [-8.781, 5.766, 12.275], [-7.268, 2.217, 12.404], [-10.203, 2.171, 12.423], [-16.012, 1.905, 12.487], [-1.462, 1.891, 12.548], [-14.633, 4.658, 14.206], [-2.774, 4.622, 14.163], [-5.776, 6.15, 14.43], [-11.576, 6.16, 14.361], [-17.39, 0.135, 14.516], [-11.76, 3.019, 14.556], [-5.714, 3.003, 14.585], [-8.679, 4.202, 14.547], [-17.394, 3.114, 14.632], [-8.721, 1.285, 14.696], [-3.073, 1.524, 14.786], [-14.52, 1.571, 14.768], [-4.497, 4.575, 16.826], [-16.203, 4.679, 16.895], [-10.494, 4.611, 16.936], [-1.728, 6.048, 16.918], [-13.349, 6.076, 16.954], [-7.56, 5.89, 16.959], [-10.661, 1.492, 16.998], [-1.796, 3.08, 16.973], [-7.66, 2.902, 17.064], [-13.462, 3.122, 17.047], [-16.45, 1.539, 17.114], [-4.893, 1.411, 17.122], [-5.818, 6.046, 19.554], [-5.776, 3.024, 19.543], [-8.681, 1.379, 19.535], [-11.614, 6.084, 19.532], [-8.713, 4.499, 19.571], [-11.587, 3.024, 19.543], [-14.483, 1.469, 19.528], [-17.443, 6.119, 19.552], [-14.534, 4.59, 19.528], [-17.43, 3.078, 19.55], [-2.84, 1.464, 19.487], [-2.889, 4.57, 19.5], [-7.641, 6.056, 22.081], [-7.662, 2.966, 22.049], [-10.568, 1.462, 22.042], [-13.486, 6.111, 22.075], [-10.586, 4.554, 22.067], [-13.492, 3.018, 22.054], [-16.399, 1.491, 22.066], [-1.827, 6.098, 22.036], [-16.395, 4.582, 22.074], [-1.836, 3.008, 22.024], [-4.74, 1.434, 22.039], [-4.739, 4.533, 22.067], [-5.729, 6.071, 24.609], [-5.805, 2.956, 24.57], [-8.733, 1.44, 24.544], [-11.586, 6.119, 24.577], [-8.745, 4.457, 24.561], [-11.635, 3.001, 24.577], [-14.541, 1.503, 24.606], [-17.42, 6.164, 24.574], [-14.5, 4.564, 24.599], [-17.441, 3.031, 24.567], [-2.867, 1.478, 24.531], [-2.83, 4.534, 24.553]]}}, {"contact_face": "(10-11)", "contact_strains_percent": [4.1, -6.0], "area_angstrom2": 108.0, "formula": "Al52Hf73Sb54", "electron_barrier_eV": 0.66, "hole_barrier_eV": 0.91, "interface_energy_J_per_m2": 0.33, "k_mesh": [4, 2, 1], "largest_force_eV_per_angstrom": 0.105, "relaxation_settled": true, "thickest_mixed_layer_angstrom": 2.8, "contact_atoms": 73, "contact_atoms_over_3.6_angstrom_from_the_semiconductors": 40, "structure_from_the_learned_potential": {"lattice_angstrom": [[0.0, 6.18, 0.0], [-17.48, 0.0, 0.0], [-1.863, 0.779, 43.582]], "species": ["Hf", "Hf", "Hf", "Hf", "Hf", "Hf", "Hf", "Hf", "Hf", "Hf", "Hf", "Hf", "Hf", "Hf", "Hf", "Hf", "Sb", "Hf", "Hf", "Hf", "Hf", "Hf", "Hf", "Hf", "Sb", "Al", "Al", "Al", "Al", "Sb", "Sb", "Hf", "Sb", "Sb", "Al", "Sb", "Sb", "Al", "Al", "Sb", "Al", "Sb", "Al", "Al", "Al", "Al", "Sb", "Sb", "Sb", "Al", "Al", "Al", "Al", "Sb", "Sb", "Sb", "Sb", "Al", "Al", "Al", "Al", "Sb", "Sb", "Sb", "Sb", "Al", "Al", "Al", "Al", "Sb", "Sb", "Sb", "Sb", "Al", "Al", "Al", "Al", "Sb", "Sb", "Sb", "Sb", "Al", "Al", "Al", "Al", "Sb", "Sb", "Sb", "Sb", "Al", "Al", "Al", "Al", "Sb", "Sb", "Sb", "Sb", "Sb", "Al", "Al", "Al", "Sb", "Al", "Sb", "Sb", "Al", "Sb", "Sb", "Al", "Sb", "Al", "Sb", "Al", "Sb", "Al", "Al", "Sb", "Al", "Al", "Sb", "Sb", "Sb", "Sb", "Hf", "Hf", "Sb", "Sb", "Al", "Al", "Al", "Al", "Hf", "Hf", "Hf", "Hf", "Hf", "Hf", "Hf", "Hf", "Hf", "Hf", "Sb", "Hf", "Hf", "Hf", "Hf", "Hf", "Hf", "Hf", "Hf", "Hf", "Hf", "Hf", "Hf", "Hf", "Hf", "Hf", "Hf", "Hf", "Hf", "Hf", "Hf", "Hf", "Hf", "Hf", "Hf", "Hf", "Hf", "Hf", "Hf", "Hf", "Hf", "Hf", "Hf", "Hf", "Hf", "Hf", "Hf", "Hf"], "cartesian_positions_angstrom": [[-12.925, 3.768, -17.323], [-15.786, 2.649, -17.088], [-7.142, 5.866, -17.122], [-10.102, 4.862, -17.116], [-4.206, 0.674, -17.093], [-1.261, 1.664, -17.031], [-15.193, 5.914, -16.9], [-6.4, 2.819, -16.811], [-0.598, 4.892, -16.816], [-3.46, 3.831, -16.77], [-12.334, 0.784, -16.819], [-9.385, 1.84, -16.742], [-8.255, 4.16, -14.755], [-5.345, 5.11, -14.715], [-13.549, 4.891, -14.718], [-2.428, -0.037, -14.608], [-16.2, 3.818, -14.524], [-11.118, 3.248, -14.545], [-10.632, 0.091, -14.437], [-1.537, 3.28, -14.42], [-7.594, 1.043, -14.404], [-4.56, 2.065, -14.346], [-16.904, 0.703, -14.363], [-13.762, 1.683, -14.197], [-6.598, 3.062, -12.517], [-3.538, 4.498, -12.503], [-0.768, 5.322, -12.394], [-12.471, 5.443, -12.34], [-9.176, 5.348, -12.284], [-2.192, 1.635, -12.157], [-11.153, 1.669, -12.064], [-15.337, 4.883, -12.009], [-15.304, 1.541, -11.817], [-4.239, 4.627, -9.859], [-6.537, 3.274, -9.844], [-0.039, 4.65, -9.839], [-13.128, 4.638, -9.817], [-10.95, 3.041, -9.781], [-2.17, 2.962, -9.783], [-8.819, 4.668, -9.745], [-15.342, 3.06, -9.659], [-6.532, 1.565, -7.745], [-4.346, 6.176, -7.664], [-13.094, 6.175, -7.625], [-0.014, 6.164, -7.623], [-8.74, 0.055, -7.601], [-10.942, 1.531, -7.616], [-2.164, 1.497, -7.596], [-15.3, 1.484, -7.577], [-10.925, 3.09, -5.463], [-6.555, 3.09, -5.463], [-2.185, 3.09, -5.463], [-15.295, 3.09, -5.463], [-13.11, 4.635, -5.463], [-8.74, 4.635, -5.463], [-4.37, 4.635, -5.463], [0.0, 4.635, -5.463], [-8.74, 0.0, -3.278], [-4.37, 0.0, -3.278], [0.0, 0.0, -3.278], [-13.11, 0.0, -3.278], [-10.925, 1.545, -3.278], [-6.555, 1.545, -3.278], [-2.185, 1.545, -3.278], [-15.295, 1.545, -3.278], [-6.555, 3.09, -1.092], [-2.185, 3.09, -1.092], [-15.295, 3.09, -1.092], [-10.925, 3.09, -1.092], [-8.74, 4.635, -1.092], [-4.37, 4.635, -1.092], [0.0, 4.635, -1.092], [-13.11, 4.635, -1.092], [-4.37, 0.0, 1.092], [0.0, 0.0, 1.092], [-13.11, 0.0, 1.092], [-8.74, 0.0, 1.092], [-6.555, 1.545, 1.092], [-2.185, 1.545, 1.092], [-15.295, 1.545, 1.092], [-10.925, 1.545, 1.092], [-2.185, 3.09, 3.278], [-15.295, 3.09, 3.278], [-10.925, 3.09, 3.278], [-6.555, 3.09, 3.278], [-4.37, 4.635, 3.278], [0.0, 4.635, 3.278], [-13.11, 4.635, 3.278], [-8.74, 4.635, 3.278], [0.0, 0.0, 5.463], [-13.11, 0.0, 5.463], [-8.74, 0.0, 5.463], [-4.37, 0.0, 5.463], [-2.185, 1.545, 5.463], [-15.295, 1.545, 5.463], [-10.925, 1.545, 5.463], [-6.555, 1.545, 5.463], [-13.128, 4.602, 7.596], [-6.546, 3.096, 7.618], [-2.175, 3.082, 7.634], [-15.343, 3.102, 7.639], [-8.733, 4.625, 7.649], [-10.918, 3.088, 7.64], [-4.355, 4.613, 7.663], [-0.019, 4.668, 7.703], [-13.18, 0.113, 9.63], [-6.502, 1.495, 9.766], [-2.212, 1.472, 9.797], [-8.695, 0.02, 9.794], [-10.913, 1.501, 9.809], [-4.381, 6.104, 9.869], [-15.343, 1.612, 9.877], [-17.466, 6.178, 9.926], [-13.096, 4.786, 11.75], [-10.938, 3.244, 11.805], [-2.263, 3.019, 11.916], [-8.664, 4.609, 11.923], [-6.578, 2.981, 11.936], [-15.248, 3.137, 12.099], [-0.081, 4.592, 12.142], [-4.49, 4.647, 12.15], [-2.192, 1.49, 14.173], [-14.431, 1.549, 14.246], [-2.444, 4.659, 14.364], [-13.702, 4.569, 14.477], [-6.581, 1.849, 14.375], [-11.097, 3.06, 14.441], [-8.078, 4.651, 14.554], [-16.924, 4.766, 14.822], [-17.066, 1.63, 14.903], [-5.283, 5.257, 14.854], [-4.135, 1.646, 16.395], [-10.144, 5.153, 16.446], [-15.491, 3.308, 16.667], [-12.586, 1.884, 16.702], [-1.188, 3.064, 16.714], [-7.222, 0.288, 16.651], [-9.498, 2.12, 16.625], [-1.033, 6.078, 16.789], [-15.466, 0.228, 16.782], [-6.708, 3.508, 16.855], [-12.917, 4.94, 17.191], [-3.744, 4.708, 17.117], [-17.113, 1.719, 19.049], [-11.089, 3.494, 18.972], [-8.475, 4.9, 19.005], [-2.671, 0.919, 19.04], [-5.613, 5.935, 19.102], [-14.216, 2.926, 19.272], [-10.874, 0.522, 19.021], [-16.648, 4.825, 19.235], [-4.97, 2.841, 19.318], [-7.958, 1.825, 19.322], [-2.008, 3.978, 19.521], [-13.905, 6.096, 19.59], [-0.919, 6.164, 21.519], [-15.543, 1.088, 21.634], [-3.868, 5.164, 21.525], [-6.754, 4.097, 21.52], [-9.641, 3.08, 21.632], [-12.49, 1.909, 21.504], [-0.23, 3.13, 21.837], [-14.819, 4.201, 21.913], [-3.172, 2.125, 21.847], [-6.082, 1.066, 21.838], [-9.024, 6.217, 21.792], [-11.882, 5.039, 21.704], [-2.067, 4.319, 24.005], [-16.678, 5.325, 23.998], [-4.964, 3.318, 24.014], [-7.867, 2.265, 24.0], [-10.775, 1.267, 24.017], [-13.656, 0.172, 23.922], [-1.341, 1.33, 24.28], [-15.915, 2.314, 24.313], [-4.248, 0.303, 24.298], [-7.172, 5.428, 24.297], [-10.084, 4.428, 24.327], [-12.959, 3.322, 24.247]]}, "structure_relaxed_in_r2scan": {"lattice_angstrom": [[0.0, 6.18, 0.0], [-17.48, 0.0, 0.0], [-2.225, 0.922, 43.654]], "species": ["Hf", "Hf", "Hf", "Hf", "Hf", "Hf", "Hf", "Hf", "Hf", "Hf", "Hf", "Hf", "Hf", "Hf", "Hf", "Hf", "Sb", "Hf", "Hf", "Hf", "Hf", "Hf", "Hf", "Hf", "Sb", "Al", "Al", "Al", "Al", "Sb", "Sb", "Hf", "Sb", "Sb", "Al", "Sb", "Sb", "Al", "Al", "Sb", "Al", "Sb", "Al", "Al", "Al", "Al", "Sb", "Sb", "Sb", "Al", "Al", "Al", "Al", "Sb", "Sb", "Sb", "Sb", "Al", "Al", "Al", "Al", "Sb", "Sb", "Sb", "Sb", "Al", "Al", "Al", "Al", "Sb", "Sb", "Sb", "Sb", "Al", "Al", "Al", "Al", "Sb", "Sb", "Sb", "Sb", "Al", "Al", "Al", "Al", "Sb", "Sb", "Sb", "Sb", "Al", "Al", "Al", "Al", "Sb", "Sb", "Sb", "Sb", "Sb", "Al", "Al", "Al", "Sb", "Al", "Sb", "Sb", "Al", "Sb", "Sb", "Al", "Sb", "Al", "Sb", "Al", "Sb", "Al", "Al", "Sb", "Al", "Al", "Sb", "Sb", "Sb", "Sb", "Hf", "Hf", "Sb", "Sb", "Al", "Al", "Al", "Al", "Hf", "Hf", "Hf", "Hf", "Hf", "Hf", "Hf", "Hf", "Hf", "Hf", "Sb", "Hf", "Hf", "Hf", "Hf", "Hf", "Hf", "Hf", "Hf", "Hf", "Hf", "Hf", "Hf", "Hf", "Hf", "Hf", "Hf", "Hf", "Hf", "Hf", "Hf", "Hf", "Hf", "Hf", "Hf", "Hf", "Hf", "Hf", "Hf", "Hf", "Hf", "Hf", "Hf", "Hf", "Hf", "Hf", "Hf", "Hf"], "cartesian_positions_angstrom": [[-12.696, 3.847, -17.47], [-15.36, 2.66, -17.321], [-6.89, 5.858, -17.127], [-9.901, 4.826, -17.126], [-3.925, 0.572, -17.093], [-0.85, 1.746, -16.845], [-14.978, 5.906, -17.043], [-6.178, 2.757, -16.816], [-0.487, 4.92, -16.746], [-3.23, 3.651, -16.632], [-12.147, 0.85, -16.783], [-9.174, 1.757, -16.752], [-8.088, 4.169, -14.808], [-5.124, 5.057, -14.722], [-13.56, 4.779, -14.854], [-2.178, 0.19, -14.581], [-16.166, 3.44, -14.714], [-10.951, 3.223, -14.553], [-10.48, 0.06, -14.428], [-1.454, 3.428, -14.117], [-7.445, 1.018, -14.386], [-4.521, 2.042, -14.327], [-16.63, 0.297, -14.451], [-13.63, 1.62, -14.159], [-6.591, 3.095, -12.516], [-3.477, 5.042, -12.352], [-0.73, 5.758, -12.205], [-12.346, 5.124, -12.464], [-9.174, 5.071, -12.325], [-2.651, 1.738, -11.964], [-11.273, 1.606, -12.094], [-15.358, 4.656, -12.192], [-15.288, 1.336, -11.851], [-4.28, 4.729, -9.799], [-6.534, 3.294, -9.85], [-0.023, 4.617, -9.834], [-13.109, 4.574, -9.887], [-10.975, 2.945, -9.804], [-2.222, 3.072, -9.708], [-8.856, 4.595, -9.729], [-15.3, 2.982, -9.768], [-6.551, 1.583, -7.736], [-4.356, 6.234, -7.626], [-13.109, 6.132, -7.682], [0.016, 6.16, -7.642], [-8.748, 0.037, -7.631], [-10.956, 1.498, -7.594], [-2.147, 1.509, -7.585], [-15.287, 1.503, -7.595], [-10.925, 3.09, -5.463], [-6.555, 3.09, -5.463], [-2.185, 3.09, -5.463], [-15.295, 3.09, -5.463], [-13.11, 4.635, -5.463], [-8.74, 4.635, -5.463], [-4.37, 4.635, -5.463], [0.0, 4.635, -5.463], [-8.74, 0.0, -3.278], [-4.37, 0.0, -3.278], [0.0, 0.0, -3.278], [-13.11, 0.0, -3.278], [-10.925, 1.545, -3.278], [-6.555, 1.545, -3.278], [-2.185, 1.545, -3.278], [-15.295, 1.545, -3.278], [-6.555, 3.09, -1.092], [-2.185, 3.09, -1.092], [-15.295, 3.09, -1.092], [-10.925, 3.09, -1.092], [-8.74, 4.635, -1.092], [-4.37, 4.635, -1.092], [0.0, 4.635, -1.092], [-13.11, 4.635, -1.092], [-4.37, 0.0, 1.092], [0.0, 0.0, 1.092], [-13.11, 0.0, 1.092], [-8.74, 0.0, 1.092], [-6.555, 1.545, 1.092], [-2.185, 1.545, 1.092], [-15.295, 1.545, 1.092], [-10.925, 1.545, 1.092], [-2.185, 3.09, 3.278], [-15.295, 3.09, 3.278], [-10.925, 3.09, 3.278], [-6.555, 3.09, 3.278], [-4.37, 4.635, 3.278], [0.0, 4.635, 3.278], [-13.11, 4.635, 3.278], [-8.74, 4.635, 3.278], [0.0, 0.0, 5.463], [-13.11, 0.0, 5.463], [-8.74, 0.0, 5.463], [-4.37, 0.0, 5.463], [-2.185, 1.545, 5.463], [-15.295, 1.545, 5.463], [-10.925, 1.545, 5.463], [-6.555, 1.545, 5.463], [-13.115, 4.613, 7.604], [-6.531, 3.097, 7.631], [-2.162, 3.082, 7.648], [-15.329, 3.104, 7.65], [-8.725, 4.624, 7.627], [-10.908, 3.089, 7.648], [-4.345, 4.621, 7.658], [-0.006, 4.67, 7.699], [-13.145, 0.102, 9.666], [-6.511, 1.516, 9.776], [-2.185, 1.476, 9.808], [-8.686, 0.012, 9.779], [-10.89, 1.525, 9.82], [-4.373, 6.131, 9.868], [-15.321, 1.593, 9.865], [-17.45, 6.147, 9.967], [-13.062, 4.802, 11.797], [-10.918, 3.239, 11.867], [-2.233, 2.99, 11.955], [-8.637, 4.619, 11.904], [-6.533, 2.992, 11.972], [-15.185, 3.08, 12.098], [-0.015, 4.544, 12.18], [-4.46, 4.662, 12.129], [-2.184, 1.394, 14.184], [-14.452, 1.528, 14.275], [-2.48, 4.528, 14.408], [-13.756, 4.577, 14.523], [-6.31, 1.801, 14.357], [-11.145, 3.01, 14.48], [-8.137, 5.418, 14.396], [-16.999, 4.736, 14.883], [-17.088, 1.605, 14.931], [-5.336, 5.246, 14.803], [-4.128, 1.637, 16.388], [-10.131, 5.02, 16.438], [-15.472, 3.309, 16.689], [-12.65, 1.917, 16.755], [-1.239, 3.024, 16.752], [-7.265, 0.331, 16.745], [-9.64, 1.981, 16.721], [-1.143, 6.054, 16.837], [-15.537, 0.194, 16.806], [-6.889, 3.548, 16.804], [-12.914, 4.939, 17.209], [-3.836, 4.712, 17.126], [-17.201, 1.681, 19.095], [-11.045, 3.469, 18.987], [-8.51, 4.993, 19.015], [-2.748, 0.998, 19.046], [-5.698, 6.001, 19.202], [-14.221, 2.901, 19.331], [-10.927, 0.502, 19.047], [-16.676, 4.783, 19.308], [-5.1, 2.898, 19.303], [-8.068, 1.916, 19.395], [-2.046, 4.055, 19.494], [-13.981, 6.049, 19.58], [-0.996, 6.21, 21.55], [-15.587, 1.146, 21.584], [-3.964, 5.188, 21.558], [-6.821, 4.193, 21.597], [-9.716, 3.173, 21.74], [-12.557, 1.865, 21.552], [-0.338, 3.16, 21.879], [-14.848, 4.221, 21.947], [-3.256, 2.161, 21.894], [-6.152, 1.162, 21.928], [-9.125, 6.303, 21.878], [-11.959, 5.042, 21.816], [-2.158, 4.463, 24.042], [-16.775, 5.382, 23.94], [-5.0, 3.404, 24.103], [-7.949, 2.34, 24.085], [-10.861, 1.406, 24.041], [-13.696, 0.284, 23.982], [-1.469, 1.495, 24.329], [-15.981, 2.28, 24.281], [-4.339, 0.384, 24.379], [-7.262, 5.481, 24.41], [-10.172, 4.542, 24.456], [-13.049, 3.426, 24.276]]}}, {"contact_face": "(10-11)", "contact_strains_percent": [4.1, -6.0], "area_angstrom2": 108.0, "formula": "Al49Hf74Sb51", "electron_barrier_eV": 0.71, "hole_barrier_eV": 0.86, "interface_energy_J_per_m2": 0.42, "rough_electron_barriers_at_the_semiconductors_upper_and_lower_faces_from_the_field_in_its_middle_eV": [0.62, 0.81], "depth_of_the_deepest_atom_whose_bonding_differs_from_the_bulks_angstrom": 4.5, "k_mesh": [4, 2, 1], "largest_force_eV_per_angstrom": 0.285, "relaxation_settled": true, "thickest_mixed_layer_angstrom": 0.8, "contact_atoms": 74, "contact_atoms_over_3.6_angstrom_from_the_semiconductors": 48, "structure_from_the_learned_potential": {"lattice_angstrom": [[0.0, 6.18, 0.0], [-17.48, 0.0, 0.0], [-3.617, 0.095, 41.43]], "species": ["Hf", "Hf", "Hf", "Hf", "Hf", "Hf", "Hf", "Hf", "Hf", "Hf", "Hf", "Hf", "Hf", "Hf", "Hf", "Hf", "Hf", "Hf", "Hf", "Hf", "Hf", "Hf", "Hf", "Hf", "Sb", "Al", "Al", "Al", "Al", "Sb", "Al", "Sb", "Hf", "Sb", "Sb", "Sb", "Sb", "Al", "Sb", "Al", "Sb", "Al", "Sb", "Al", "Al", "Al", "Al", "Al", "Sb", "Sb", "Sb", "Sb", "Al", "Al", "Al", "Al", "Sb", "Sb", "Sb", "Sb", "Al", "Al", "Al", "Al", "Sb", "Sb", "Sb", "Sb", "Al", "Al", "Al", "Al", "Sb", "Sb", "Sb", "Sb", "Al", "Al", "Al", "Al", "Sb", "Sb", "Sb", "Sb", "Al", "Al", "Al", "Al", "Sb", "Sb", "Sb", "Sb", "Al", "Al", "Sb", "Sb", "Al", "Sb", "Sb", "Al", "Sb", "Al", "Sb", "Al", "Al", "Al", "Sb", "Sb", "Al", "Sb", "Sb", "Al", "Al", "Al", "Sb", "Sb", "Sb", "Hf", "Sb", "Al", "Al", "Sb", "Sb", "Al", "Al", "Sb", "Hf", "Hf", "Hf", "Hf", "Hf", "Hf", "Hf", "Hf", "Hf", "Hf", "Hf", "Hf", "Hf", "Hf", "Hf", "Hf", "Hf", "Hf", "Hf", "Hf", "Hf", "Hf", "Hf", "Hf", "Hf", "Hf", "Hf", "Hf", "Hf", "Hf", "Hf", "Hf", "Hf", "Hf", "Hf", "Hf", "Hf", "Hf", "Hf", "Hf", "Hf", "Hf", "Hf", "Hf", "Hf", "Hf", "Hf", "Hf"], "cartesian_positions_angstrom": [[-9.794, 2.889, -15.19], [-3.957, 3.862, -15.133], [-9.822, 5.901, -15.191], [-3.953, 0.748, -15.131], [-15.593, 4.884, -14.831], [-15.574, 1.803, -14.784], [-12.793, 3.181, -14.932], [-12.814, 6.189, -14.909], [-7.088, 1.082, -14.914], [-7.077, 4.199, -14.893], [-1.242, 2.1, -14.665], [-1.228, 5.194, -14.656], [-11.195, 1.498, -12.917], [-5.377, 2.36, -12.875], [-5.324, 5.458, -12.756], [-17.156, 3.492, -12.469], [-17.095, 0.415, -12.448], [-8.409, 5.878, -12.546], [-14.118, 3.368, -12.373], [-8.557, 2.831, -12.407], [-2.686, 0.579, -12.221], [-2.734, 3.618, -12.237], [-11.219, 4.636, -12.326], [-13.958, 0.294, -12.227], [-6.805, 1.037, -10.735], [-6.636, 4.021, -10.671], [-15.644, 4.976, -10.5], [-10.039, 0.821, -10.529], [-12.234, 2.244, -10.465], [-15.63, 1.924, -10.376], [-1.255, 2.052, -10.344], [-0.879, 5.074, -10.122], [-4.259, 1.957, -9.924], [-4.172, 4.948, -9.911], [-13.013, 4.799, -9.846], [-9.236, 4.349, -9.822], [-10.971, 1.604, -7.844], [-8.708, 6.14, -7.742], [-2.131, 1.716, -7.711], [-0.128, 6.093, -7.663], [-6.49, 1.632, -7.651], [-13.067, 6.175, -7.579], [-15.351, 1.393, -7.557], [-4.306, 0.098, -7.52], [-10.925, 3.09, -5.463], [-6.555, 3.09, -5.463], [-2.185, 3.09, -5.463], [-15.295, 3.09, -5.463], [-13.11, 4.635, -5.463], [-8.74, 4.635, -5.463], [-4.37, 4.635, -5.463], [0.0, 4.635, -5.463], [-8.74, 0.0, -3.278], [-4.37, 0.0, -3.278], [0.0, 0.0, -3.278], [-13.11, 0.0, -3.278], [-10.925, 1.545, -3.278], [-6.555, 1.545, -3.278], [-2.185, 1.545, -3.278], [-15.295, 1.545, -3.278], [-6.555, 3.09, -1.092], [-2.185, 3.09, -1.092], [-15.295, 3.09, -1.092], [-10.925, 3.09, -1.092], [-8.74, 4.635, -1.092], [-4.37, 4.635, -1.092], [0.0, 4.635, -1.092], [-13.11, 4.635, -1.092], [-4.37, 0.0, 1.092], [0.0, 0.0, 1.092], [-13.11, 0.0, 1.092], [-8.74, 0.0, 1.092], [-6.555, 1.545, 1.092], [-2.185, 1.545, 1.092], [-15.295, 1.545, 1.092], [-10.925, 1.545, 1.092], [-2.185, 3.09, 3.278], [-15.295, 3.09, 3.278], [-10.925, 3.09, 3.278], [-6.555, 3.09, 3.278], [-4.37, 4.635, 3.278], [0.0, 4.635, 3.278], [-13.11, 4.635, 3.278], [-8.74, 4.635, 3.278], [0.0, 0.0, 5.463], [-13.11, 0.0, 5.463], [-8.74, 0.0, 5.463], [-4.37, 0.0, 5.463], [-2.185, 1.545, 5.463], [-15.295, 1.545, 5.463], [-10.925, 1.545, 5.463], [-6.555, 1.545, 5.463], [-2.18, 3.144, 7.583], [-10.936, 3.115, 7.619], [-4.401, 4.614, 7.633], [-8.729, 4.62, 7.645], [-6.571, 3.067, 7.64], [-17.448, 4.634, 7.651], [-13.134, 4.632, 7.661], [-15.291, 3.036, 7.699], [-2.242, 1.534, 9.703], [-4.386, 0.007, 9.764], [-10.891, 1.509, 9.77], [-0.042, 0.05, 9.785], [-8.753, 6.151, 9.812], [-13.077, 6.18, 9.833], [-6.571, 1.52, 9.846], [-15.293, 1.518, 9.958], [-2.282, 3.04, 11.85], [-0.178, 4.629, 11.889], [-12.964, 4.555, 11.946], [-6.512, 3.108, 11.977], [-10.856, 2.92, 11.999], [-15.335, 3.286, 11.992], [-4.374, 4.758, 12.023], [-8.735, 4.635, 12.036], [-2.065, 1.727, 14.163], [-6.576, 5.322, 14.219], [-10.829, 1.453, 14.32], [-0.708, 5.436, 14.387], [-12.439, 5.387, 14.418], [-6.471, 2.257, 14.522], [-15.386, 6.161, 14.519], [-3.676, 5.271, 14.648], [-9.506, 5.086, 14.628], [-15.347, 3.054, 14.659], [-8.196, 0.934, 16.432], [-13.664, 1.291, 16.498], [-2.034, 3.524, 16.489], [-2.092, 0.371, 16.631], [-5.009, 3.789, 16.684], [-5.14, 0.642, 16.692], [-7.93, 4.088, 16.646], [-13.759, 4.382, 16.716], [-10.926, 2.916, 16.785], [-16.882, 1.796, 16.788], [-16.821, 4.894, 16.877], [-11.052, 5.915, 16.884], [-3.484, 2.042, 18.896], [-3.501, 5.147, 18.96], [-15.106, 0.023, 18.997], [-15.156, 3.093, 19.025], [-9.399, 1.187, 19.055], [-9.399, 4.271, 19.101], [-6.583, 2.455, 19.032], [-6.61, 5.552, 19.122], [-12.398, 1.438, 19.244], [-0.738, 3.41, 19.254], [-0.708, 0.332, 19.307], [-12.372, 4.491, 19.339], [-4.843, 0.622, 21.414], [-4.852, 3.71, 21.406], [-10.679, 2.771, 21.452], [-16.556, 1.706, 21.474], [-10.671, 5.876, 21.44], [-16.559, 4.789, 21.427], [-7.886, 0.996, 21.66], [-7.882, 4.075, 21.704], [-13.774, 3.029, 21.731], [-2.146, 1.994, 21.763], [-13.771, 6.138, 21.727], [-2.142, 5.079, 21.779], [-6.17, 2.294, 23.876], [-6.163, 5.388, 23.882], [-12.044, 4.406, 23.822], [-0.454, 3.347, 23.935], [-12.049, 1.315, 23.83], [-0.454, 0.263, 23.951], [-9.256, 2.611, 24.15], [-9.252, 5.708, 24.126], [-15.149, 4.675, 24.106], [-3.473, 3.662, 24.283], [-15.144, 1.588, 24.161], [-3.472, 0.577, 24.289]]}, "structure_relaxed_in_r2scan": {"lattice_angstrom": [[0.0, 6.18, 0.0], [-17.48, 0.0, 0.0], [-3.179, 0.215, 41.462]], "species": ["Hf", "Hf", "Hf", "Hf", "Hf", "Hf", "Hf", "Hf", "Hf", "Hf", "Hf", "Hf", "Hf", "Hf", "Hf", "Hf", "Hf", "Hf", "Hf", "Hf", "Hf", "Hf", "Hf", "Hf", "Sb", "Al", "Al", "Al", "Al", "Sb", "Al", "Sb", "Hf", "Sb", "Sb", "Sb", "Sb", "Al", "Sb", "Al", "Sb", "Al", "Sb", "Al", "Al", "Al", "Al", "Al", "Sb", "Sb", "Sb", "Sb", "Al", "Al", "Al", "Al", "Sb", "Sb", "Sb", "Sb", "Al", "Al", "Al", "Al", "Sb", "Sb", "Sb", "Sb", "Al", "Al", "Al", "Al", "Sb", "Sb", "Sb", "Sb", "Al", "Al", "Al", "Al", "Sb", "Sb", "Sb", "Sb", "Al", "Al", "Al", "Al", "Sb", "Sb", "Sb", "Sb", "Al", "Al", "Sb", "Sb", "Al", "Sb", "Sb", "Al", "Sb", "Al", "Sb", "Al", "Al", "Al", "Sb", "Sb", "Al", "Sb", "Sb", "Al", "Al", "Al", "Sb", "Sb", "Sb", "Hf", "Sb", "Al", "Al", "Sb", "Sb", "Al", "Al", "Sb", "Hf", "Hf", "Hf", "Hf", "Hf", "Hf", "Hf", "Hf", "Hf", "Hf", "Hf", "Hf", "Hf", "Hf", "Hf", "Hf", "Hf", "Hf", "Hf", "Hf", "Hf", "Hf", "Hf", "Hf", "Hf", "Hf", "Hf", "Hf", "Hf", "Hf", "Hf", "Hf", "Hf", "Hf", "Hf", "Hf", "Hf", "Hf", "Hf", "Hf", "Hf", "Hf", "Hf", "Hf", "Hf", "Hf", "Hf", "Hf"], "cartesian_positions_angstrom": [[-10.091, 2.773, -15.26], [-4.292, 3.902, -15.234], [-10.146, 5.81, -15.104], [-4.293, 0.79, -15.199], [-15.99, 4.978, -14.904], [-15.929, 1.889, -14.874], [-13.065, 3.118, -14.838], [-13.148, 6.144, -14.823], [-7.441, 1.062, -14.915], [-7.386, 4.159, -14.958], [-1.606, 2.168, -14.724], [-1.602, 5.278, -14.742], [-11.534, 1.532, -12.815], [-5.724, 2.43, -12.944], [-5.73, 5.492, -12.799], [-17.562, 3.616, -12.552], [-17.492, 0.514, -12.48], [-8.884, 6.234, -12.338], [-14.608, 3.701, -12.432], [-8.818, 3.188, -12.507], [-3.054, 0.581, -12.255], [-3.089, 3.631, -12.311], [-11.52, 4.643, -12.485], [-14.502, 0.616, -12.29], [-7.111, 1.355, -10.677], [-7.02, 4.257, -10.587], [-16.067, 5.128, -10.219], [-10.358, 2.008, -10.316], [-12.973, 2.346, -10.536], [-16.079, 2.171, -10.276], [-1.569, 2.114, -10.353], [-1.385, 5.13, -10.277], [-4.476, 1.923, -9.902], [-4.519, 4.977, -9.988], [-13.201, 5.11, -10.082], [-9.589, 4.669, -9.864], [-10.811, 1.532, -7.671], [-8.677, 6.097, -7.665], [-2.006, 1.553, -7.682], [0.204, 5.865, -7.865], [-6.483, 1.54, -7.577], [-13.018, 6.213, -7.621], [-15.261, 1.447, -7.499], [-4.249, 0.064, -7.536], [-10.925, 3.09, -5.463], [-6.555, 3.09, -5.463], [-2.185, 3.09, -5.463], [-15.295, 3.09, -5.463], [-13.11, 4.635, -5.463], [-8.74, 4.635, -5.463], [-4.37, 4.635, -5.463], [0.0, 4.635, -5.463], [-8.74, 0.0, -3.278], [-4.37, 0.0, -3.278], [0.0, 0.0, -3.278], [-13.11, 0.0, -3.278], [-10.925, 1.545, -3.278], [-6.555, 1.545, -3.278], [-2.185, 1.545, -3.278], [-15.295, 1.545, -3.278], [-6.555, 3.09, -1.092], [-2.185, 3.09, -1.092], [-15.295, 3.09, -1.092], [-10.925, 3.09, -1.092], [-8.74, 4.635, -1.092], [-4.37, 4.635, -1.092], [0.0, 4.635, -1.092], [-13.11, 4.635, -1.092], [-4.37, 0.0, 1.092], [0.0, 0.0, 1.092], [-13.11, 0.0, 1.092], [-8.74, 0.0, 1.092], [-6.555, 1.545, 1.092], [-2.185, 1.545, 1.092], [-15.295, 1.545, 1.092], [-10.925, 1.545, 1.092], [-2.185, 3.09, 3.278], [-15.295, 3.09, 3.278], [-10.925, 3.09, 3.278], [-6.555, 3.09, 3.278], [-4.37, 4.635, 3.278], [0.0, 4.635, 3.278], [-13.11, 4.635, 3.278], [-8.74, 4.635, 3.278], [0.0, 0.0, 5.463], [-13.11, 0.0, 5.463], [-8.74, 0.0, 5.463], [-4.37, 0.0, 5.463], [-2.185, 1.545, 5.463], [-15.295, 1.545, 5.463], [-10.925, 1.545, 5.463], [-6.555, 1.545, 5.463], [-2.188, 3.129, 7.602], [-10.928, 3.095, 7.653], [-4.399, 4.615, 7.626], [-8.732, 4.618, 7.638], [-6.566, 3.068, 7.645], [-17.453, 4.632, 7.645], [-13.119, 4.637, 7.66], [-15.281, 3.052, 7.692], [-2.25, 1.507, 9.697], [-4.395, -0.036, 9.8], [-10.891, 1.51, 9.817], [-0.029, 0.067, 9.778], [-8.751, 6.141, 9.822], [-13.063, 6.17, 9.854], [-6.565, 1.505, 9.834], [-15.277, 1.543, 9.94], [-2.264, 3.033, 11.831], [-0.201, 4.665, 11.869], [-12.922, 4.54, 11.964], [-6.515, 3.005, 12.016], [-10.781, 2.874, 12.1], [-15.34, 3.346, 11.955], [-4.374, 4.693, 12.047], [-8.713, 4.606, 12.028], [-1.925, 1.885, 14.198], [-6.599, 5.007, 14.243], [-10.186, 1.537, 14.471], [-0.885, 5.393, 14.384], [-12.405, 5.387, 14.451], [-6.427, 1.966, 14.517], [-15.468, 6.162, 14.512], [-3.743, 5.244, 14.673], [-9.626, 4.844, 14.624], [-15.34, 3.002, 14.606], [-8.108, 0.237, 16.509], [-13.826, 1.3, 16.646], [-2.133, 3.673, 16.524], [-2.117, 0.524, 16.643], [-5.19, 3.863, 16.716], [-5.128, 0.718, 16.784], [-8.118, 3.354, 16.529], [-13.851, 4.439, 16.727], [-11.177, 2.982, 16.817], [-17.013, 2.054, 16.811], [-16.935, 5.1, 16.941], [-11.159, 5.994, 16.872], [-3.482, 2.145, 18.922], [-3.5, 5.237, 18.95], [-15.095, -0.004, 19.054], [-15.116, 3.049, 19.019], [-9.388, 1.343, 18.975], [-9.386, 4.4, 18.975], [-6.581, 2.498, 19.12], [-6.616, 5.596, 19.193], [-12.44, 1.483, 19.338], [-0.779, 3.582, 19.327], [-0.755, 0.506, 19.384], [-12.417, 4.565, 19.379], [-4.843, 0.745, 21.344], [-4.851, 3.83, 21.35], [-10.642, 2.878, 21.425], [-16.513, 1.801, 21.483], [-10.635, 5.976, 21.411], [-16.537, 4.891, 21.451], [-7.878, 1.099, 21.725], [-7.876, 4.178, 21.75], [-13.766, 3.124, 21.794], [-2.119, 2.13, 21.798], [-13.765, 6.227, 21.79], [-2.126, 5.219, 21.813], [-6.117, 2.441, 23.847], [-6.113, 5.543, 23.824], [-11.973, 4.499, 23.797], [-0.395, 3.47, 23.908], [-11.976, 1.38, 23.827], [-0.389, 0.368, 23.898], [-9.226, 2.729, 24.169], [-9.211, 5.83, 24.142], [-15.089, 4.755, 24.194], [-3.402, 3.83, 24.346], [-15.077, 1.647, 24.22], [-3.395, 0.745, 24.306]]}}], "notes_on_the_results": {"notes": ["in cell 1 the two interfaces together are rich in the semiconductor's anions, as the search could choose among a face's endings and add atoms; a real contact with fewer to draw on could have another barrier", "in 2 of its 4 cells the two crystals have mixed, so the interface isn't abrupt: the barrier there is that of the mixed layer found, and not of the contact's own crystal and face, and the interface energy includes the heat of that reaction, as far as this thin cell and short search let it go", "the search could add or remove atoms at the chemical potentials given, as if from a reservoir, and the interface energy includes what that gained; had the two crystals been their only source, with pure elements left over, the same cells would give 0.40 J/m², or less if those elements reacted in turn"]}, "run_times": ["structure search with the learned potential PET-MAD, 4 runs (156 to 192 atoms): 585 to 1,284 s each on 16 vCPUs (AMD EPYC, Intel Xeon).", "r²SCAN relaxation in our DFT code, 2 runs (156 to 174 atoms): 1,216 to 1,588 s each on 16 vCPUs (AMD EPYC).", "r²SCAN single point in our DFT code (156 atoms): 2,727 s on 16 vCPUs (AMD EPYC).", "r²SCAN relaxation in our DFT code, 2 runs (179 to 192 atoms): 365 to 786 s each on 60 vCPUs (Intel Xeon).", "r²SCAN single point in our DFT code, 3 runs (174 to 192 atoms): 183 to 246 s each on 60 vCPUs (Intel Xeon)."]}